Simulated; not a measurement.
{"formula": "NiCu5", "space_group": "Amm2", "property": "electric field gradients and quadrupole couplings", "method": {"name": "r²SCAN", "program": "our DFT code", "known_error": "In our tests on 74 crystals, 83 quadrupole couplings of various elements lay typically 10% from the measured ones, and within 25% four times in five, though small ones can be far off."}, "notes": ["The gradients are for atoms at rest. Vzz is the tensor's principal value of largest size. A coupling is the size of eQVzz/h, for the isotope's tabulated quadrupole moment Q (Stone, IAEA, INDC(NDS)-0833, 2021). A site's number counts its element's sites in the structure's order.", "The gradient at Ni is less sure than the known error says. In our repeats of gradients over 0.3 × 10²¹ V/m² that passed our other checks, our DFT code's and VASP's sizes differed by over a quarter at 17 of 48 sites of Ni and 12 of 44 of Ir, against 4% of all others."], "caution": "Some of these results are doubtful; see the notes after them.", "structure": {"cell": {"a": 4.124, "b": 2.521, "c": 12.984}, "sites": [["Ni", "2a", 0, 0, 0], ["Cu", "2a", 0, 0, 0.334], ["Cu", "2a", 0, 0, 0.6646], ["Cu", "2b", 0.5, 0, 0.221], ["Cu", "2b", 0.5, 0, 0.5531], ["Cu", "2b", 0.5, 0, 0.8886]], "relaxed_in": "r²SCAN", "starting_structure": "a calculated one from the Alexandria database"}, "values": {"sites": {"Ni": {"Vzz_1e21_V_per_m2": 0.62, "asymmetry": 0.3, "isotope": "61Ni", "quadrupole_coupling_size_MHz": 2.43, "highest_NQR_line_MHz": 1.23}, "Cu1": {"Vzz_1e21_V_per_m2": 0.18, "asymmetry": 0.19, "Vzz_axis": "along a", "isotope": "63Cu", "quadrupole_coupling_size_MHz": 0.944, "highest_NQR_line_MHz": 0.475}, "Cu2": {"Vzz_1e21_V_per_m2": -0.5, "asymmetry": 0.58, "Vzz_axis": "along c", "isotope": "63Cu", "quadrupole_coupling_size_MHz": 2.68, "highest_NQR_line_MHz": 1.41}, "Cu3": {"Vzz_1e21_V_per_m2": -0.26, "asymmetry": 0.88, "Vzz_axis": "along a", "isotope": "63Cu", "quadrupole_coupling_size_MHz": 1.4, "highest_NQR_line_MHz": 0.785}, "Cu4": {"Vzz_1e21_V_per_m2": -1.02, "asymmetry": 0.56, "Vzz_axis": "along a", "isotope": "63Cu", "quadrupole_coupling_size_MHz": 5.43, "highest_NQR_line_MHz": 2.85}, "Cu5": {"Vzz_1e21_V_per_m2": -0.53, "asymmetry": 0.39, "Vzz_axis": "along a", "isotope": "63Cu", "quadrupole_coupling_size_MHz": 2.83, "highest_NQR_line_MHz": 1.45}}}, "ground_state": {"method": "r²SCAN", "program": "our DFT code", "energy_above_hull_meV_per_atom": 29, "magnetic_order": "none"}, "notes_on_the_results": {"notes": ["At Cu1, a coarser mesh of k-points changes the gradient by 11%.", "At Cu2, a coarser mesh of k-points changes the gradient by 5%.", "At Cu3, a coarser mesh of k-points changes the gradient by 10%.", "At Cu5, a coarser mesh of k-points changes the gradient by 5%.", "By Löwdin's projections, Cu2's d orbitals hold 9.79 electrons, and dxy + dx²−y² − (dxz + dyz)/2 − dz² is +0.01, with z along the axis of Vzz; Cu4's d orbitals hold 9.78 electrons, and dxy + dx²−y² − (dxz + dyz)/2 − dz² is +0.01, with z along the axis of Vzz; Cu5's d orbitals hold 9.80 electrons, and dxy + dx²−y² − (dxz + dyz)/2 − dz² is 0.00, with z along the axis of Vzz. These counts move charge from anions to cations, so they compare only between sites with like neighbours, and to about 0.03 electron. A positive imbalance makes Vzz more positive, but uneven p orbitals, which aren't counted, often outweigh it.", "At Ni, a coarser mesh of k-points may change the gradient by up to a quarter, or by 0.04 × 10²¹ V/m² where it is small.", "Where the asymmetry is near 1, Vzz's sign and axis say little.", "The remaining notes are on the crystal's structure and ground state.", "Another structure of this formula, one from Alexandria in space group Cmmm, lies 15 meV per atom below the crystal."]}, "run_times": {"this_property": ["Our DFT code, r²SCAN single point with electric field gradients (6 atoms, 6,000 k-points): 68 s on 16 vCPUs (Intel Xeon).", "Our DFT code, r²SCAN single point with electric field gradients (6 atoms, 2,880 k-points): 2.2 min on 4 vCPUs (Intel Xeon).", "Our DFT code, r²SCAN single point (6 atoms, 1,280 k-points): 85 s on 4 vCPUs (Intel Xeon).", "Together these used 33 vCPU-minutes."]}}